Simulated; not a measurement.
{"series": "Knocking Mg, kicked with any ligands of its own, off bare MgO(100), along the normal, after a modification (4 in the cell, or 2.8 per nm²)", "what_changes": "the modifier, and with it the site", "about": "These values are gathered from the members' own records, and the series may have further members that aren't given here. A pair of members is compared in the methods that have both. The methods disagree on it if two put it in opposite orders, each by more than any stated margin, and it's otherwise too close to tell if one is within that margin. Signs are counted likewise. A percentage is null where the mean size is within the margin. Agreement between methods doesn't show that they're right.", "quantities": [{"quantity": "the least kick that takes it off, in eV", "methods_and_checks": ["Molecular dynamics in r²SCAN in VASP, on few k-points, with each threshold found to within 3%. Where surfaces are compared, each has one site, chosen for its few bonds to the host, and beside a foreign atom if any is. It needn't be the easiest site. A group's atoms all get the same velocity, and the threshold for a recoil of just one of them could be quite different. A sample was searched again in other functionals. Three thresholds in r²SCAN were checked against electron-beam damage. A threshold's largest part is the energy to free an atom, which was checked by 24 elements' cohesive energies, without zero-point or spin–orbit terms. In r²SCAN those are a mean of 0.36 eV (6%) off, and the differences between elements 0.51 eV (25%), of which 94% have the right sign. The three thresholds meet the marks that were set beforehand, and those differences miss theirs, of 20%. Neither check has a surface of this sort, so it's unchecked."], "members": [{"member": "O replaced by 2 Cl: Mg from atom 73, with 4 bonds to Cl and O", "r²SCAN": 10.6}, {"member": "O replaced by 2 F: Mg from atom 71, with 4 bonds to F", "r²SCAN": 15.8}]}, {"quantity": "the frozen removal energy, in eV", "methods_and_checks": ["In VASP, on few k-points. The energy to take the kicked atoms far away with every atom frozen, theirs and the slab's, as single points on the r²SCAN structure. The slab and the free atoms are each neutral, and each the lowest that a few starting spins led to. The other methods start from r²SCAN's electronic states, and only rVV10 has long-range dispersion. Nothing relaxes, so it's more than a desorption energy. It can't be measured."], "members": [{"member": "O replaced by 2 Cl: Mg from atom 73, with 4 bonds to Cl and O", "r²SCAN": 9.84, "r²SCAN+rVV10": 9.94, "PBEsol": 9.3, "RPBE": 8.42, "HSE06": 9.92}, {"member": "O replaced by 2 F: Mg from atom 71, with 4 bonds to F", "r²SCAN": 14.06, "r²SCAN+rVV10": 14.15, "PBEsol": 13.15, "RPBE": 12.11, "HSE06": 14.46}], "agreement": {"margin": 0.1, "all methods": {"on_each_member's_sign": {"agree": 2, "disagree": 0}, "on_each_pair's_order": {"agree": 1, "disagree": 0}}, "r²SCAN+rVV10 against r²SCAN": {"on_each_member's_sign": {"agree": 2, "disagree": 0}, "on_each_pair's_order": {"agree": 1, "disagree": 0}, "mean_difference": 0.095, "mean_absolute_difference_as_percent_of_the_mean_size": 0.8, "mean_absolute_difference_in_changes_between_members_as_percent_of_their_mean_size": 0.2}, "PBEsol against r²SCAN": {"on_each_member's_sign": {"agree": 2, "disagree": 0}, "on_each_pair's_order": {"agree": 1, "disagree": 0}, "mean_difference": -0.725, "mean_absolute_difference_as_percent_of_the_mean_size": 6.1, "mean_absolute_difference_in_changes_between_members_as_percent_of_their_mean_size": 8.8}, "RPBE against r²SCAN": {"on_each_member's_sign": {"agree": 2, "disagree": 0}, "on_each_pair's_order": {"agree": 1, "disagree": 0}, "mean_difference": -1.69, "mean_absolute_difference_as_percent_of_the_mean_size": 14.1, "mean_absolute_difference_in_changes_between_members_as_percent_of_their_mean_size": 12.6}, "HSE06 against r²SCAN": {"on_each_member's_sign": {"agree": 2, "disagree": 0}, "on_each_pair's_order": {"agree": 1, "disagree": 0}, "mean_difference": 0.24, "mean_absolute_difference_as_percent_of_the_mean_size": 2.0, "mean_absolute_difference_in_changes_between_members_as_percent_of_their_mean_size": 7.6}}}]}